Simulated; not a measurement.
{"formula": "RbNaCaCl4", "space_group": "Imma", "property": "orbital make-up of the electronic states", "method": {"name": "r²SCAN+rVV10, with Löwdin's projections of the states", "program": "our DFT code", "known_error": "In our tests on 61 crystals, our DFT code and VASP agreed within 0.05 eV on a centre and 1 point on a share nine times in ten, but another choice of orbitals often changes a share by 10 to 60% of itself, and typically moves a centre by 0.1 eV, or by 0.3 for an early metal's d and 0.7 for a metal's p."}, "notes": ["Our DFT code projects the states on free atoms' orbitals, made orthogonal by Löwdin's method, and our own script averages over energy, so counts and shares are approximate.", "A shell's centre is the mean energy of the middle 80% of its filled states, over all its element's atoms, and its marks are the means around their 10% and 90% points. Its count includes its share of the bonds, so a formally empty shell has one too.", "Energies are from the valence-band top, and states are counted down to −17 eV. A shell may have gaps between its marks, so its centre is a mean and needn't be a level. Weight in a distant band can pull a mark far out, and the centre too.", "The shares of the highest filled and the lowest empty state are means over any states that are degenerate with them. Those within 0.3 eV can differ, since a flatter band nearby can outweigh that state.", "The empty d shell of Ca is projected on for the shares, and not for the counts.", "The d shell of Ca is wide enough to take in part of the neighbours' states, so its weight in the filled states can be too high.", "These states are calculated without spin–orbit coupling, which would split Rb 4p.", "The remaining notes are on the crystal's structure and ground state.", "The gap of a halide in r²SCAN+rVV10 is typically 25 to 35% too narrow, by our tests."], "caution": "Some of these results are doubtful; see the notes after them.", "values": {"filled_shells": {"Rb 4p": {"electrons_per_atom": 6.0, "centre_eV": -8.35, "lower_mark_eV": -8.4, "upper_mark_eV": -8.3}, "Cl 3p": {"electrons_per_atom": 5.8, "centre_eV": -0.9, "lower_mark_eV": -1.7, "upper_mark_eV": -0.2}}, "shares_within_0.3_eV_of_the_valence_band_top_percent": {"Cl 3p": 98, "Ca 3d": 1, "the rest": 2}, "shares_within_0.3_eV_of_the_conduction_band_bottom_percent": {"Ca 3d": 9, "Cl 3p": 2, "the rest": 89}, "shares_of_the_highest_filled_state_percent": {"Cl 3p": 99, "the rest": 1}, "shares_of_the_lowest_empty_state_percent": {"Ca 3d": 8, "Cl 3p": 1, "the rest": 92}}, "structure": {"cell": {"a": 8.075, "b": 7.806, "c": 13.737}, "sites": [["Rb", "4e", 0, 0.25, 0.6081], ["Na", "4a", 0, 0, 0], ["Ca", "4c", 0.25, 0.25, 0.25], ["Cl", "8h", 0, 0.0147, 0.2253], ["Cl", "8i", 0.2357, 0.25, 0.0512]], "relaxed_in": "r²SCAN+rVV10", "starting_structure": "a calculated one from the Alexandria database"}, "ground_state": {"method": "r²SCAN+rVV10", "program": "our DFT code", "energy_above_hull_meV_per_atom": 92, "magnetic_order": "none"}, "notes_on_the_results": {"notes": ["The highest energy at which Rb 4p holds most of the states is −8.27 eV, and the next band begins 6.20 eV above that.", "The rest of the states lies in shells that aren't named, such as most elements' outer s, or in no orbital, as between the atoms. At the conduction-band bottom it is so large that the named shells are a poor description. Most metals' empty p shells aren't projected on, so their neighbours' counts and shares take in part of that weight."]}, "run_times": {"this_property": ["Our DFT code, r²SCAN+rVV10 single point with density of states, 2 runs (14 atoms, 4×4×4 k-mesh, 8×8×8 k-mesh for the density of states): 29 to 39 s each on 16 vCPUs.", "Of these, the runs added for the analysis of the shells (methods run: r²SCAN+rVV10) used 7.7 vCPU-minutes.", "Of these, the runs added for the analysis of the band edges (methods run: r²SCAN+rVV10) used 10 vCPU-minutes.", "A calculation may also rest on runs that weren't added for it."]}}